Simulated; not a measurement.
{"formula": "AgVF5", "space_group": "C2/c", "property": "a calculation that gave no result", "of": {"calculation": "magnetocrystalline anisotropy", "settings": {"functional": "r2SCAN", "self-consistent": false}}, "method": {"name": "magnetocrystalline anisotropy, for the crystal as relaxed in r²SCAN+U (U = 1 eV on V)", "program": "dft"}, "notes": ["The remaining notes are on the crystal's structure and ground state.", "In our tests on five chlorides and bromides, the gap in r²SCAN with a U was up to 1.5 eV too narrow. We have tested no fluoride, whose gap may be several eV too narrow.", "r²SCAN+U can choose the wrong magnetic order, or give one to a crystal that really has none.", "A U can give moments to a compound with one d electron that really has none, as it does the metal SrVO₃, and VO₂, whose ions really pair."], "caution": "The crystal's structure or ground state is in some doubt; see the notes after the results.", "structure": {"cell": {"a": 8.879, "b": 6.523, "c": 7.658, "beta": 112.25}, "sites": [["Ag", "4e", 0, 0.4799, 0.25], ["V", "4a", 0, 0, 0], ["F", "4e", 0, 0.0391, 0.25], ["F", "8f", 0.0529, 0.2764, 0.0018], ["F", "8f", 0.2089, 0.0678, 0.5999]], "relaxed_in": "r²SCAN+U (U = 1 eV on V)", "starting_structure": "a calculated one from the Alexandria database"}, "ground_state": {"method": "r²SCAN+U", "program": "dft", "energy_above_hull_meV_per_atom": 0, "magnetic_order": "antiferromagnetic", "kind_of_order_is_decided_in_this_method": false}, "notes_on_the_results": {"notes": ["The anisotropy is not settled, since second variation couldn't be solved, and self-consistent runs alone aren't made for an order of so low a symmetry. The finest k-mesh has 75 points, with a smearing of 0.05 eV.", "The remaining notes are on the crystal's structure and ground state.", "The magnetic order is undecided, since the lowest states are too close to rank with confidence.", "The gap depends on the order: in r²SCAN+U and on the same k-points, another state, with a net moment of 1.0 μB per formula unit, has a gap that is 0.19 eV narrower."]}, "run_times": {"this_calculation": ["r²SCAN single point with force-theorem magnetic anisotropy, stopped by an error (14 atoms, 75 k-points, spin-polarised): 47 s on 16 vCPUs (Intel Xeon).", "r²SCAN single point (14 atoms, 75 k-points, spin-polarised): 30 s on 16 vCPUs (Intel Xeon).", "pymatgen, Ewald sums of magnetic dipoles: 2 s on 4 vCPUs (AMD EPYC).", "Together these used 21 vCPU-minutes."]}}